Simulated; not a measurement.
{"formula": "Fr2LiLuI6", "space_group": "Fm-3m", "property": "spin–orbit splittings at the band edges", "method": {"name": "r²SCAN with spin–orbit coupling", "program": "dft", "known_error": "In our tests on 11 semiconductors with no atom heavier than tellurium, r²SCAN's split-off energies were typically 5% under the measured ones (in Carrier and Wei, arXiv:cond-mat/0403409), while its gaps are usually too narrow, and its spin splittings have had only one test against measurement (Sakano et al., arXiv:1205.3005)."}, "notes": ["The bands, and so the gap, were made self-consistent with spin–orbit coupling, with no atom moved.", "The crystal has an inversion, which with time reversal keeps every level twofold, so no band's spins are split.", "The remaining notes are on the crystal's structure and ground state.", "Nearly all the compounds of Fr from which the hull is built are copies of like elements' compounds, so a missing competing phase is likelier than usual.", "The gap of a halide in r²SCAN+rVV10 is typically 25 to 35% too narrow, by our tests.", "With spin–orbit coupling a gap in r²SCAN+rVV10 is usually too narrow, so it needn't be nearer the real one than the gap without."], "structure": {"cell": {"a": 11.821}, "sites": [["Fr", "8c", 0.25, 0.25, 0.25], ["Li", "4a", 0, 0, 0], ["Lu", "4b", 0.5, 0.5, 0.5], ["I", "24e", 0.2502, 0, 0]], "relaxed_in": "r²SCAN+rVV10", "starting_structure": "a guess, made by putting other elements into another crystal's structure, with its cell estimated from like compounds, by learned potentials and a fit to DFT's volumes"}, "values": {"r²SCAN_gap_without_the_coupling_eV": 3.7, "r²SCAN_gap_with_the_coupling_eV": 3.45, "valence_top_at": "Γ", "conduction_bottom_at": "Γ", "valence_spin_splitting_meV": 0, "valence_spin_splitting_coefficient_α_eV_Å": 0, "conduction_spin_splitting_meV": 0, "conduction_spin_splitting_coefficient_α_eV_Å": 0}, "ground_state": {"method": "r²SCAN+rVV10", "program": "dft", "energy_above_hull_meV_per_atom": 0, "magnetic_order": "none"}, "notes_on_the_results": {"notes": ["Without the coupling, the valence edge at Γ is a threefold level. With it, the second pair of levels there lies under 1 meV lower than the first, and the third 88 meV lower. The closest fit to one threefold level has a split-off energy of 88 meV. That doesn't count as a value, since without the coupling another level lies only 254 meV beyond it, and may be among those pairs.", "Without the coupling, the conduction edge at Γ is a threefold level. With it, the second pair of levels there lies under 1 meV higher than the first, and the third 166 meV higher. The closest fit to one threefold level has a split-off energy of 166 meV, with the reverse of the coupling's sign in p orbitals. That doesn't count as a value, since without the coupling another level lies 521 meV higher, and the coupling here may be strong enough to mingle the two."]}, "run_times": {"this_property": ["r²SCAN single point, 2 runs (10 atoms): 11 s (3×3×3 k-mesh) and 30 s (5×5×5 k-mesh) on 4 vCPUs (Intel Xeon).", "r²SCAN single point with band energies, 2 runs (10 atoms, 3×3×3 k-mesh): 19 s (bands at 2 k-points) and 35 s (bands at 22 k-points) on 4 vCPUs (Intel Xeon).", "r²SCAN+SOC single point with band energies (10 atoms, 3×3×3 k-mesh, with a search for the band edges over many further k-points): 94 s on 16 vCPUs (Intel Xeon).", "Together these used 31 vCPU-minutes."]}}